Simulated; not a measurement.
{"material": "amorphous SiO₂/largely crystalline HfO₂ with an oxide layer of 50% Mo and 50% Pr", "family": "dipole layers between amorphous silica and largely crystalline hafnia", "design": {"dopant": "Pr", "codopant": "Mo", "share": 50}, "added_cations_1e14_per_cm2": {"Mo": 3.63, "Pr": 3.63}, "method": "Learned potentials made this structure. NEP89 quenched the two films, and PET-MAD relaxed them, and then, with every mass set to 25 u, melted the middle of the stack at 5000 K, held it at 3200 K for 4.5 ps, cooled it to 1400 K in 9 ps and then to 100 K, and relaxed it. r²SCAN in our DFT code at 500 eV (PAW, Γ point, dipole correction) then relaxed it for up to 12 steps, towards 0.12 eV/Å. Atoms tagged 0 stayed where the potentials put them, and those tagged 2 moved as one body. The undoped stacks' and crystalline oxides' values were calculated beforehand in our DFT code, with the same PAW files. A threshold shift is the vacuum step of a blank, which is the same stack with a layer of HfO₂, less this stack's. The learned potential is poor for open 4f shells, so it melted La in place of Pr, and only the DFT relaxation tells the two apart. There Pr is trivalent, with its 4f electrons held in the core, so their levels are left out of the gap.", "check_against_measurements": "This method missed its check: for six elements, differences between mean shifts were 0.32 V off, where 0.25 was allowed and predicting no change gives 0.44. That supports a large change's direction, and not its size. The other quantities are unchecked. No measured shift was compared for Mo. No measured shift was compared for Pr.", "limits": "There is no silicon channel, gate metal or fixed charge, and the layer was put at the interface by hand. The potentials have no explicit long-range electrostatics. PET-MAD's energies favour large dipoles more than r²SCAN's do, so it probably exaggerates differences between layers. The slab's free faces can set its gap. The melt's height is fixed by an assumed volume for each oxide, which the added thickness mostly repeats.", "note": "This is one small glass. Its step scatters from glass to glass by 0.6 to 1.2 V, depending on the layer, so only the mean of many is a prediction. A state's shares are as our DFT code divides it among the atoms, and another division would give other shares.", "caution": "Some of these results are doubtful; see the notes after them.", "zero_of_the_shifts": "The blank only adds HfO₂ to HfO₂, which should shift nothing, yet its vacuum step lies 0.26 ± 0.05 V from that of the stack with no layer, for an unknown cause. So the zero of these shifts is unsure by about that much, and those from the blank were mostly more negative than the measured ones.", "threshold_shift_of_all_cells_V": {"mean": -0.447, "standard_error": 0.077, "cells": 127, "mean_from_the_stack_with_no_layer": -0.185}, "r2SCAN": {"vacuum_step_hafnia_less_silica_eV": -0.616, "slab_gap_eV": 1.933, "highest_filled_state_shares": {"O": 0.95, "Si": 0.0, "Hf": 0.03, "Mo": 0.0, "Pr": 0.01}, "lowest_empty_state_shares": {"O": 0.39, "Si": 0.0, "Hf": 0.04, "Mo": 0.55, "Pr": 0.01}, "threshold_shift_V": -0.118, "largest_force_left_eV_per_angstrom": 0.111, "dopants": {"Mo": {"effective_coordination_number": 4.09, "oxygen_bond_angstrom": 1.786, "share_of_its_oxygens_on_Si": 0.18, "share_of_its_oxygens_on_Hf": 0.41}, "Pr": {"effective_coordination_number": 6.36, "oxygen_bond_angstrom": 2.42, "share_of_its_oxygens_on_Si": 0.19, "share_of_its_oxygens_on_Hf": 0.65}}, "Si_O_Si_bridges": 42, "oxygens_on_one_Si": 12, "O_O_bonds": 0}, "structure_from_the_learned_potentials": {"cell_angstrom": [10.5, 10.5, 30.0], "elements": "O O Si O O O O O O O Si O O O Si Si O O Si Si O O Si Si O O Si O Si Si O Si Si Si Si Si O Si Si O Si O Si O O O O O Si O O O O O O Si O O O O O O O Si O O Si O O O O O O Hf Hf Hf O O O Hf O O O O O Hf O O O Hf Hf Hf O O O Hf O O O O O Hf O O O O O O O Hf O O O O Hf O Hf O O Hf Hf O O O Hf O O O O O Hf O Hf Hf Hf Hf O Hf O O O Hf O Hf O O Mo O O Pr O O O O Pr O O Pr O Mo Pr Mo O O O O O Mo O O", "tags": "10100010110100101111011010000011100011111111101011110000100000100001011122112221211122111112122221211212212122121111121221112222222111121112222111111111111111111111111111", "positions_angstrom": [[8.411, 8.944, 9.906], [10.096, 2.97, 6.031], [1.011, 9.586, 11.147], [10.276, 7.886, 8.154], [8.275, 9.634, 7.511], [0.673, 5.413, 7.273], [0.07, 6.068, 13.899], [6.567, 9.819, 5.366], [1.2, 6.382, 9.714], [3.075, 0.706, 13.307], [7.968, 6.648, 6.38], [7.733, 6.145, 16.066], [10.433, 0.871, 7.576], [6.603, 4.826, 8.372], [6.333, 7.28, 12.152], [10.237, 1.318, 6.021], [7.272, 3.806, 13.384], [8.364, 0.611, 16.887], [9.774, 1.343, 11.986], [1.683, 5.118, 10.572], [8.426, 7.992, 5.524], [3.544, 2.252, 11.163], [7.006, 7.255, 15.098], [3.906, 7.888, 7.93], [9.409, 2.127, 10.6], [9.047, 0.356, 5.397], [1.273, 0.52, 8.407], [5.052, 3.951, 6.55], [8.095, 9.594, 5.898], [8.754, 8.41, 8.463], [6.453, 6.667, 13.667], [3.946, 8.827, 11.002], [3.147, 2.682, 9.658], [2.573, 0.771, 5.867], [4.541, 2.48, 7.001], [5.128, 10.182, 6.031], [4.489, 10.341, 11.137], [5.2, 3.821, 18.22], [8.721, 9.139, 11.473], [7.55, 8.327, 12.178], [6.84, 4.964, 9.992], [4.851, 7.904, 11.976], [4.049, 1.034, 12.137], [2.783, 4.263, 9.749], [2.27, 5.668, 11.983], [2.347, 10.496, 7.302], [0.72, 0.526, 11.877], [4.578, 6.407, 7.781], [9.588, 3.627, 10.048], [2.691, 6.623, 14.857], [6.51, 6.306, 10.852], [8.35, 4.597, 10.411], [7.896, 7.128, 7.949], [5.435, 1.147, 6.713], [3.135, 2.264, 6.205], [9.962, 4.317, 6.993], [8.652, 0.156, 12.02], [4.354, 2.448, 8.608], [2.32, 7.533, 7.691], [6.473, 6.124, 6.023], [8.878, 5.3, 6.27], [1.109, 0.936, 5.186], [4.085, 8.384, 9.46], [0.96, 6.769, 8.167], [9.624, 3.639, 8.44], [4.681, 8.892, 6.916], [5.628, 5.337, 7.174], [1.847, 1.856, 9.14], [3.78, 10.468, 5.107], [2.322, 2.375, 19.441], [3.769, 4.636, 18.12], [1.011, 9.91, 9.549], [5.777, 5.55, 22.882], [7.032, 2.048, 24.464], [6.798, 6.906, 17.878], [8.684, 8.836, 20.056], [8.5, 5.552, 23.069], [5.778, 2.048, 22.882], [5.74, 0.299, 24.838], [1.978, 3.526, 17.9], [5.738, 7.305, 24.838], [1.822, 0.341, 20.994], [5.9, 3.844, 10.758], [4.673, 7.252, 21.229], [0.485, 3.8, 24.83], [9.616, 7.3, 23.357], [1.842, 6.986, 20.981], [4.918, 7.444, 18.632], [6.916, 3.64, 21.078], [3.287, 0.593, 19.666], [4.451, 1.216, 16.967], [7.034, 9.047, 24.464], [7.12, 10.111, 20.439], [3.252, 2.051, 23.078], [5.78, 9.045, 22.88], [9.614, 3.8, 23.356], [0.486, 0.3, 24.831], [8.106, 8.471, 18.019], [8.502, 9.049, 23.07], [4.351, 4.834, 20.651], [2.146, 7.152, 18.023], [4.364, 7.303, 23.368], [5.134, 2.494, 19.286], [8.181, 7.298, 24.887], [2.926, 3.8, 24.89], [4.571, 10.402, 15.645], [5.738, 3.802, 24.839], [10.301, 7.561, 16.533], [8.179, 3.8, 24.882], [1.777, 9.049, 24.463], [7.08, 7.306, 20.081], [0.484, 7.3, 24.831], [4.767, 0.406, 21.15], [9.704, 6.157, 18.908], [0.213, 5.674, 20.765], [8.028, 3.586, 16.848], [6.499, 1.749, 20.577], [0.528, 5.544, 22.874], [0.716, 4.987, 16.749], [1.778, 5.548, 24.462], [7.033, 5.55, 24.463], [9.694, 7.414, 21.251], [2.791, 0.19, 17.75], [9.866, 3.964, 21.256], [9.615, 0.301, 23.358], [3.25, 9.053, 23.078], [2.926, 0.301, 24.893], [3.25, 5.552, 23.076], [0.525, 2.048, 22.876], [8.181, 0.299, 24.885], [4.366, 0.301, 23.369], [9.685, 10.355, 21.185], [9.144, 9.329, 16.294], [1.199, 8.965, 20.843], [5.369, 8.982, 20.261], [4.366, 3.802, 23.366], [1.636, 3.945, 14.303], [6.192, 5.446, 20.847], [3.172, 8.975, 19.958], [0.527, 9.045, 22.876], [8.498, 2.049, 23.069], [1.779, 2.05, 24.462], [2.924, 7.3, 24.891], [3.356, 6.375, 19.752], [7.987, 8.539, 14.925], [0.25, 10.035, 15.513], [0.498, 6.482, 17.694], [9.9, 2.278, 13.268], [4.538, 4.331, 13.294], [9.272, 4.15, 14.758], [6.307, 4.993, 18.667], [0.387, 4.192, 10.833], [5.485, 2.988, 16.876], [8.165, 1.938, 19.229], [1.392, 1.309, 14.711], [10.075, 2.381, 15.98], [5.099, 10.314, 18.583], [0.103, 1.89, 20.471], [0.061, 8.91, 19.205], [5.781, 3.45, 12.571], [3.692, 8.654, 16.787], [1.761, 5.612, 13.796], [1.548, 5.093, 19.363], [5.813, 7.641, 16.176], [2.79, 2.415, 16.481], [5.484, 1.659, 12.735], [2.391, 8.83, 11.505], [8.914, 2.257, 17.481], [10.482, 2.853, 18.341], [10.272, 8.632, 11.608]]}, "structure_after_r2SCAN": {"cell_angstrom": [10.5, 10.5, 30.0], "elements": "O O Si O O O O O O O Si O O O Si Si O O Si Si O O Si Si O O Si O Si Si O Si Si Si Si Si O Si Si O Si O Si O O O O O Si O O O O O O Si O O O O O O O Si O O Si O O O O O O Hf Hf Hf O O O Hf O O O O O Hf O O O Hf Hf Hf O O O Hf O O O O O Hf O O O O O O O Hf O O O O Hf O Hf O O Hf Hf O O O Hf O O O O O Hf O Hf Hf Hf Hf O Hf O O O Hf O Hf O O Mo O O Pr O O O O Pr O O Pr O Mo Pr Mo O O O O O Mo O O", "tags": "10100010110100101111011010000011100011111111101011110000100000100001011122112221211122111112122221211212212122121111121221112222222111121112222111111111111111111111111111", "positions_angstrom": [[8.36, 8.917, 9.898], [10.096, 2.97, 6.031], [0.964, 9.519, 11.102], [10.276, 7.886, 8.154], [8.275, 9.634, 7.511], [0.673, 5.413, 7.273], [0.036, 5.551, 13.89], [6.567, 9.819, 5.366], [1.188, 6.364, 9.716], [3.064, 0.628, 13.243], [7.968, 6.648, 6.38], [7.654, 5.502, 15.792], [10.433, 0.871, 7.576], [6.603, 4.826, 8.372], [6.284, 7.217, 12.059], [10.237, 1.318, 6.021], [7.267, 3.657, 13.4], [8.351, -0.067, 16.792], [9.699, 1.272, 11.929], [1.658, 5.078, 10.557], [8.426, 7.992, 5.524], [3.556, 2.271, 11.163], [6.923, 6.708, 14.942], [3.906, 7.888, 7.93], [9.341, 2.099, 10.572], [9.047, 0.356, 5.397], [1.273, 0.52, 8.407], [5.052, 3.951, 6.55], [8.095, 9.594, 5.898], [8.754, 8.41, 8.463], [6.367, 6.351, 13.437], [3.914, 8.818, 10.984], [3.147, 2.679, 9.658], [2.573, 0.771, 5.867], [4.541, 2.48, 7.001], [5.128, 10.182, 6.031], [4.437, 10.339, 11.053], [5.088, 3.009, 18.024], [8.669, 9.066, 11.468], [7.516, 8.24, 12.182], [6.817, 4.96, 9.983], [4.821, 7.897, 11.952], [4.037, 1.006, 12.101], [2.758, 4.252, 9.702], [2.247, 5.53, 11.994], [2.347, 10.496, 7.302], [0.652, 0.452, 11.842], [4.578, 6.407, 7.781], [9.55, 3.608, 10.045], [2.598, 6.22, 14.929], [6.465, 6.372, 10.68], [8.328, 4.596, 10.409], [7.896, 7.128, 7.949], [5.435, 1.147, 6.713], [3.135, 2.264, 6.205], [9.962, 4.317, 6.993], [8.581, 0.09, 11.98], [4.354, 2.448, 8.608], [2.32, 7.533, 7.691], [6.473, 6.124, 6.023], [8.878, 5.3, 6.27], [1.109, 0.936, 5.186], [4.076, 8.374, 9.448], [0.96, 6.769, 8.167], [9.624, 3.639, 8.44], [4.681, 8.892, 6.916], [5.628, 5.337, 7.174], [1.852, 1.834, 9.159], [3.78, 10.468, 5.107], [2.214, 1.56, 19.246], [3.653, 3.819, 17.934], [0.979, 9.886, 9.516], [5.693, 4.67, 22.699], [6.948, 1.168, 24.28], [6.706, 6.122, 17.713], [8.577, 7.962, 19.863], [8.416, 4.672, 22.886], [5.694, 1.169, 22.698], [5.656, -0.581, 24.655], [1.843, 2.777, 17.757], [5.654, 6.425, 24.655], [1.732, -0.503, 20.804], [5.876, 3.885, 10.801], [4.602, 6.408, 21.048], [0.401, 2.921, 24.647], [9.532, 6.421, 23.173], [1.743, 6.152, 20.854], [4.839, 6.633, 18.453], [6.792, 2.805, 20.919], [3.181, -0.236, 19.47], [4.261, 0.434, 16.729], [6.95, 8.167, 24.28], [7.031, 9.268, 20.239], [3.168, 1.171, 22.894], [5.696, 8.166, 22.697], [9.53, 2.92, 23.172], [0.402, -0.58, 24.648], [8.004, 7.696, 17.852], [8.418, 8.17, 22.886], [4.251, 4.008, 20.445], [2.104, 6.384, 17.894], [4.28, 6.423, 23.185], [5.066, 1.684, 19.088], [8.097, 6.419, 24.703], [2.842, 2.921, 24.707], [4.4, 9.643, 15.41], [5.654, 2.923, 24.655], [10.255, 6.884, 16.395], [8.095, 2.921, 24.699], [1.693, 8.169, 24.28], [6.998, 6.466, 19.886], [0.4, 6.42, 24.648], [4.674, -0.434, 20.956], [9.591, 5.341, 18.745], [0.113, 4.822, 20.593], [7.893, 2.952, 16.835], [6.41, 0.925, 20.397], [0.444, 4.665, 22.691], [0.614, 4.329, 16.618], [1.694, 4.668, 24.279], [6.949, 4.671, 24.28], [9.584, 6.545, 21.079], [2.651, -0.619, 17.572], [9.8, 3.097, 21.082], [9.531, -0.579, 23.174], [3.166, 8.173, 22.894], [2.842, -0.579, 24.71], [3.166, 4.672, 22.893], [0.441, 1.168, 22.692], [8.097, -0.581, 24.702], [4.282, -0.579, 23.186], [9.633, 9.454, 20.96], [9.144, 8.671, 16.171], [1.099, 8.118, 20.675], [5.27, 8.164, 20.075], [4.282, 2.923, 23.183], [1.786, 3.521, 14.192], [6.083, 4.609, 20.657], [3.076, 8.125, 19.786], [0.443, 8.166, 22.692], [8.414, 1.17, 22.886], [1.695, 1.17, 24.279], [2.84, 6.421, 24.708], [3.254, 5.59, 19.594], [7.906, 7.982, 14.844], [0.103, 9.462, 15.238], [0.413, 5.819, 17.601], [9.848, 2.141, 13.24], [4.513, 4.2, 13.373], [9.2, 3.755, 14.886], [6.185, 4.191, 18.467], [0.369, 4.14, 10.804], [5.34, 2.19, 16.661], [8.114, 1.157, 19.143], [1.196, 0.849, 14.536], [9.967, 1.809, 15.903], [4.959, 9.476, 18.372], [0.022, 1.036, 20.311], [0.002, 7.948, 18.993], [5.765, 3.382, 12.593], [3.616, 7.856, 16.667], [1.749, 5.201, 13.788], [1.457, 4.326, 19.191], [5.739, 6.951, 16.042], [2.583, 1.642, 16.311], [5.494, 1.58, 12.679], [2.354, 8.791, 11.463], [8.812, 1.598, 17.39], [10.361, 2.161, 18.274], [10.228, 8.566, 11.57]]}, "notes_on_the_results": {"known_limit": "Where our DFT code holds a lanthanide's 4f shell in the core, it uses pslibrary's PAW files with an added f projector. That projector was set by agreement with VASP, so a repeat in VASP isn't wholly independent. "}, "run_times": ["melt and quench of 2 cells with the learned potential PET-MAD, 64 runs (170 atoms): 4,188 to 8,327 s each on 4 vCPUs (AMD EPYC).", "r²SCAN relaxation in our DFT code, 128 runs (170 atoms): 178 to 1,289 s each on 16 vCPUs (AMD EPYC, Intel Xeon).", "HSE06 single point in our DFT code, 4 runs (170 atoms): 519 to 1,327 s each on 16 vCPUs (AMD EPYC, Intel Xeon)."]}